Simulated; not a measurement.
{"formula": "PtIrTe4", "space_group": "P2/m", "property": "Bader charges", "method": {"name": "r²SCAN+rVV10, with Bader's analysis of the density", "program": "our DFT code", "known_error": "In our tests on over 100 crystals, our DFT code's and VASP's mean charges of an element differed by 0.01 e in the median, and by about 0.3 e at most, in perchlorates, where our DFT code's match a calculation with all the electrons."}, "notes": ["A Bader charge is not an oxidation state: in a salt it's usually smaller, and in an alloy it also counts how the atoms share the space.", "Our own script averages the atoms' charges, and gives any maximum of the density on a bond between two like atoms of a non-metal or metalloid to those atoms.", "Electrons between the atoms, as in an electride, count as an atom's unless the density has a maximum there.", "The values leave out spin–orbit coupling."], "structure": {"cell": {"a": 5.324, "b": 4.006, "c": 6.937, "beta": 90.46}, "sites": [["Pt", "1a", 0, 0, 0], ["Ir", "1f", 0, 0.5, 0.5], ["Te", "2m", 0.2538, 0, 0.3414], ["Te", "2n", 0.251, 0.5, 0.8304]], "relaxed_in": "r²SCAN+rVV10", "starting_structure": "a calculated one from the Alexandria database"}, "values": {"mean_charges_e": {"Pt": -0.46, "Ir": -0.4, "Te": 0.22}, "mean_basin_volumes_Å3": {"Pt": 21.1, "Ir": 20.3, "Te": 26.6}}, "ground_state": {"method": "r²SCAN+rVV10", "program": "our DFT code", "energy_above_hull_meV_per_atom": 0, "magnetic_order": "none"}, "run_times": {"this_property": ["Our DFT code, r²SCAN+rVV10 single point with Bader charges (6 atoms, 600 k-points): 10 s on 16 vCPUs (AMD EPYC)."]}}